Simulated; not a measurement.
{"film": "amorphous In–Zn oxide (In:Zn = 1:5)", "defect": "an oxygen vacancy", "method": "Plane-wave PAW DFT in VASP 6.6.1, with the potentials In_d, Ga_d_GW, Zn, O and H, at 450 eV, in a periodic amorphous cell of about 72 metal atoms, made self-consistent at the one k-point (¼, ¼, ¼). Each run begins with a rough one in PBEsol, which in a charged cell gives a BRMIX warning, as it starts from neutral atoms. Every run is a single point at a structure that r²SCAN relaxed in our DFT code, in a cell that a learned potential had quenched. A defect's structure is a minimum from a search about one site. It needn't be the lowest there, nor its charge the stable one. The cell has one defect for about 100 O, and a uniform background cancels any charge. Its O are matched to the perfect film's by the least movement, which also names any vacant site, and a distance from the defect is from the nearest of that site and its H. r²SCAN and LAK are meta-GGAs, and HSE06 is a screened hybrid. A quadrupole coupling, as NMR sees it, is C_Q = eQV_zz/h, where V_zz is the largest principal value in size of the electric field gradient at the nucleus, with the atoms at rest and no spin. η is that tensor's asymmetry, from 0 to 1, and near 1 the sign of C_Q means little. Q is 2.85783 for ²H, −25.58 for ¹⁷O, 772 for ¹¹⁵In, 107 for ⁷¹Ga and 122 for ⁶⁷Zn, in mb (Pyykkö, Mol. Phys. 116, 1328, 2018), the last good to 8%. The cores are frozen, so their polarisation is left out. The atoms described are any H, any hydroxyl's O, the nearest metal to any H on metal and, where electrons are trapped, the nearby metal or pair of metals whose spheres gain most s electrons in r²SCAN. Beside an H, those must also match the metals that hold the electrons in our DFT code. If that leaves no O or no metal, the most changed one is added, which is that within 4 Å whose 1s level the defect moves most, up or down. In, Ga and Zn count as bonded to O within 2.65, 2.35 and 2.5 Å, and to H within 2.45, 2.2 and 2.25, and H to O within 1.3.", "film's_making": "The film is modelled by 6 cubic, periodic and stoichiometric cells of 150 atoms, with no surface and no hydrogen of their own. A learned potential cooled each from a melt, at 30 K/ps from 1,900 to 700 K, at no pressure. Most compositions were cooled more slowly, but those like this one then tend to crystallise. 2 more of this film's cells were dropped for beginning to crystallise. r²SCAN relaxed the cells to zero pressure, though a cube keeps a shear stress of about 1 GPa, and aged them: it put a vacancy (neutral, and +2) or a proton at each O, or a hydride beside each metal atom, relaxed, undid that and relaxed again, and kept any form that was over 0.04 eV lower with no O–O or metal–metal bond. A wider search can still find lower ones. A sputtered or ALD film isn't made so, and its structure may differ.", "known_errors": "Against PySCF's r²SCAN with all electrons in 11 small molecules, the gradients at In, Ga and Zn were on average 10 to 12% too small with the usual potentials, and 2 to 4% with semicore ones, which free the next s and p shells. With either they were about 4% too small at O, and 3% too large at H. In four cells of amorphous InGaZnO₄, semicore potentials raised In's by 10%, Ga's by 9% and Zn's by 4%. No value here is corrected for that. In five defects' cells with the usual potentials, a cutoff of 600 eV or four k-points moved an element's in r²SCAN by under 1% on average. No larger cell was tried, and no second code has repeated a film.", "lab_check": "Against seven measured couplings of Zn, Ga and O in crystalline oxides and hydroxides, r²SCAN's median miss was 20%, which misses our bar of 15%, LAK's 20% and HSE06's 18%. r²SCAN's were 20 to 26% too small at three Ga, 43% at the one Zn, and up to 17% too large at three O. With semicore potentials, which we tried afterwards, its median miss was 18%. We found none at In or H, or in a film.", "series": "Quadrupole couplings: oxygen vacancies in amorphous In–Zn oxide (In:Zn = 1:5)", "cell": {"name": "cell 4, site 113", "atoms_with_no_defect": "In12 Zn60 O78", "side_Å": 12.29, "film's_density_g/cm³": 5.92}, "charge": "0", "metals_about_the_vacant_site_in_the_perfect_film": "Zn4", "atoms_within_4_Å_of_the_defect_or_described_below,_by_their_numbers_in_this_cell,_xyz_in_Å": "the vacant site: 0.00 0.00 0.00; Zn 34: 1.31 0.64 0.55; Zn 46: 0.28 -0.11 -1.67; Zn 70: -1.14 1.39 -0.40; Zn 39: -2.01 -1.15 0.94; O 112: -2.56 -0.01 -0.50; O 124: 1.15 0.72 2.51; O 100: -0.67 -2.57 1.05; O 137: -0.80 -1.62 -2.31; O 73: -1.49 -0.03 2.54; In 2: 0.25 -1.25 2.70; O 108: 2.96 -0.51 0.30; O 128: -0.98 1.81 -2.28; O 130: 1.58 2.67 0.05; O 102: -1.43 2.71 0.95; O 145: 1.77 0.52 -2.69; Zn 63: -0.49 -3.16 -1.14; Zn 31: 2.39 1.98 -1.57; In 10: -0.70 2.03 2.87; Zn 40: 2.69 -2.29 -0.86; Zn 69: -2.77 -1.27 -2.04", "about_this_form": ["In r²SCAN this form's highest filled level lies over the conduction edge or within 0.3 eV of it, so in a larger cell the band may take its electrons."], "nuclei": [{"nucleus": "¹⁷O of atom 112", "is": "the most changed O within 4 Å", "neighbours_(and_how_many_O_each_metal_has)": "Zn at 1.90 Å (4 O), Zn at 1.92 Å (4 O), Zn at 2.00 Å (3 O), Zn at 2.00 Å (4 O)", "from_the_defect_Å": 2.61, "in_the_perfect_film": "Zn at 1.88 Å (4 O), Zn at 1.94 Å (5 O), Zn at 1.98 Å (4 O), Zn at 2.01 Å (4 O)", "moved_from_there_Å": 0.19, "in_the_perfect_film_in_r²SCAN": {"C_Q_MHz": 1.19, "η": 0.43}, "C_Q_MHz": {"r²SCAN": -1.37, "LAK": -1.28, "HSE06": -1.36}, "η": {"r²SCAN": 0.8, "LAK": 0.78, "HSE06": 0.81}}, {"nucleus": "⁶⁷Zn of atom 46", "is": "a metal with a share of the trapped electrons", "neighbours": "O at 1.91, 1.96 and 2.37 Å; nearest metal Zn at 2.43 Å", "from_the_defect_Å": 1.7, "in_the_perfect_film": "O at 1.89, 1.94, 1.94 and 2.24 Å; nearest metal Zn at 2.64 Å", "moved_from_there_Å": 0.27, "s_electrons_gained_in_r²SCAN": 0.07, "in_the_perfect_film_in_r²SCAN": {"C_Q_MHz": 31.7, "η": 0.51}, "C_Q_MHz": {"r²SCAN": 32.6, "LAK": 33.8, "HSE06": 33.9}, "η": {"r²SCAN": 0.4, "LAK": 0.33, "HSE06": 0.35}}, {"nucleus": "⁶⁷Zn of atom 34", "is": "a metal with a share of the trapped electrons", "neighbours": "O at 1.97, 2.03 and 2.10 Å; nearest metal Zn at 2.56 Å", "from_the_defect_Å": 1.56, "in_the_perfect_film": "O at 1.93, 1.94, 1.97 and 2.01 Å; nearest metal Zn at 2.73 Å", "moved_from_there_Å": 0.38, "s_electrons_gained_in_r²SCAN": 0.07, "in_the_perfect_film_in_r²SCAN": {"C_Q_MHz": 5.4, "η": 0.37}, "C_Q_MHz": {"r²SCAN": 14.0, "LAK": 14.3, "HSE06": 14.1}, "η": {"r²SCAN": 0.64, "LAK": 0.73, "HSE06": 0.74}}], "other_atoms_within_4_Å": {"columns": "the atom (and its neighbours), its distance from the defect in Å, C_Q in MHz in the perfect film in r²SCAN, the same here in r²SCAN, LAK and HSE06, and η here in r²SCAN", "rows": ["Zn 70 (3 O, was 4 O) 1.84 -19.0 -19.1 -18.8 -19.2 0.93", "Zn 39 (4 O, was 5 O) 2.50 -18.4 -19.3 -19.5 -20.1 0.79", "O 124 (In2Zn2) 2.85 1.71 2.74 2.55 2.75 0.80", "O 100 (In2Zn2) 2.86 3.55 2.72 2.59 2.88 0.37", "O 137 (Zn4) 2.93 -1.52 1.21 1.17 1.18 0.47", "O 73 (In2Zn2) 2.95 -2.67 2.63 2.49 2.80 0.94", "In 2 (5 O) 2.98 -276 -259 -258 -276 0.35", "O 108 (Zn4) 3.02 -1.79 1.64 1.54 1.64 0.14", "O 128 (Zn4) 3.07 3.76 4.06 3.77 4.20 0.63", "O 130 (Zn4) 3.10 4.31 3.59 3.44 3.72 0.33", "O 102 (InZn3) 3.21 2.06 2.16 1.96 2.24 0.10", "O 145 (InZn3) 3.26 2.24 -2.19 2.03 -2.32 0.98", "Zn 63 (4 O) 3.40 13.9 19.0 19.4 19.4 0.64", "Zn 31 (4 O) 3.48 -16.5 -17.0 -17.2 -17.8 0.95", "In 10 (6 O) 3.59 118 -106 -105 -112 0.88", "Zn 40 (4 O) 3.64 -37.1 -36.5 -37.0 -38.0 0.90", "Zn 69 (4 O) 3.67 -13.0 14.6 14.9 14.9 0.80"]}, "run_times": ["r²SCAN ground state, with core levels and field gradients, in VASP, 2 runs (149 to 150 atoms): 481 to 502 s each on 16 vCPUs (AMD EPYC, Intel Xeon).", "LAK ground state, with core levels and field gradients, in VASP (149 atoms): 402 s on 16 vCPUs (AMD EPYC).", "HSE06 ground state, with core levels and field gradients, in VASP (149 atoms): 2,143 s on 16 vCPUs (AMD EPYC)."]}